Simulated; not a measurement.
{"material": "amorphous Zr₀.₇Ti₀.₃O₂ on Si", "family": "amorphous insulators on silicon, germanium and other cubic channels", "design": {"channel": "Si", "host": "Zr", "guest": "Ti", "share": 0.3, "nitrogen": 0}, "what": "one periodic stack of amorphous Zr₀.₇Ti₀.₃O₂ and Si(001), with two interfaces", "formula": "Ti11Zr26O90Si88", "method": "A stack is periodic, with two abrupt interfaces on Si(001), and has no native oxide, interlayer, hydrogen or fixed charge. The insulator has just enough extra anions to take the electrons of the faces' cut bonds. The insulator was melted and quenched between the faces by the learned potential PET-MAD, with every mass set to 25 u, under restraints that keep the channel whole, its back bonds free of anions, the anions apart and the film unpolarised. Then r²SCAN relaxed it for up to about eight steps at one k-point, with the channel's inner planes held, and lined up the two sides by the potentials at their atoms. The insulator's edges are medians over 6 cells of the glass alone, which PET-MAD quenched and r²SCAN relaxed. They are from PBE0 with 1/ε∞ of exact exchange, in one snapshot of PET-MAD's zero-point and 300 K vibrations. The channel's edges are HSE06's at r²SCAN's lattice, with the valence edge raised as spin–orbit coupling raises r²SCAN's. The code is our DFT code, but for the channel's lattice and spin–orbit shift and the glass's ε∞, which are VASP's.", "check_against_measurements": {"summary": "This method failed its check, against internal photoemission from one group on 12 channels and photoemission from seven groups on silicon. Between channels, a change in the insulator's conduction edge over the channel's valence edge was 0.68 eV off (root mean square), where 0.5 was allowed and predicting no change gives 0.70. A change of insulator was 0.69 eV off for electrons, against 0.64, and 0.87 for holes, against 0.92. Without silica, both were about twice as far off as predicting no change. Against internal photoemission, the conduction edges of insulators other than silica lay 0.5 eV too low on silicon, on average, and 0.5 eV too high on germanium. Barriers for holes were 0.7 eV too high on average, and Al₂O₃'s and HfO₂'s on silicon 0.9 to 2.3 eV too high. Nine of the alloy channels weren't compared, SiGe among them. The channel's gap, which the barrier for electrons subtracts, is unchecked, as are the density, the permittivity and the bonds.", "properties": {}}, "caveats": ["The potential feels no long-range field, and it sets where the ions near the interface end up, and so the interface's dipole. Melting eight pairs again in r²SCAN moved their mean barriers by up to 0.7 eV, and the standard errors leave that out.", "A stack has a gap if r²SCAN gives it over 0.3 eV at its one k-point. The others are averaged in, and the mean is unsound if they are the majority.", "By our own rule, a cell is partly crystallised if its cations' strongest Bragg peak is over half a perfect crystal's. Glassy ones have 0.15 to 0.4 of it, and some lie between.", "The hybrid's gaps of these glasses can miss those of real films by about 2 eV either way. Silica's is 9.9 eV against a measured 8.9 (Afanas'ev and Stesmans, 2000)."], "why_null": "On silicon, melts by this potential put the conduction edges of Al₂O₃, AlN and ZrO₂ 0.9 to 1.7 eV below those from internal photoemission, so such melts' barriers are left null where the cations are mostly Al or mostly Zr.", "against_photoemission": "This very pair wasn't compared. In the check's ZrO₂ on Si, the insulator's conduction edge over the channel's valence edge is 0.57 eV below the median of 3 series of measurements (whose values span 1.0 eV), and the barrier for holes is 0.30 eV above the median of 3 series of measurements (whose values span 0.6 eV). This design may miss by another amount.", "this_stack": {"electron_barrier_ev": null, "hole_barrier_ev": null, "r2scan_gap_at_one_k_point_ev": 0.907}, "mean_of_all_stacks": {"electron_barrier_ev": null, "hole_barrier_ev": null, "percent_with_a_gap": 70.0}, "partly_crystallised": false, "strongest_bragg_peak_of_the_cations": 0.379, "mean_atom_of_the_channel_faces": {"bonds_to_insulator_anions": 2.0, "bonds_to_insulator_cations": 0.0, "bonds_along_the_face": 0.0, "share_with_under_four_bonds": 0.0}, "largest_force_left_ev_angstrom": 0.17, "quench_ps": 14.1, "structure_from_learned_potential": {"lattice_angstrom": [[10.88, 0.0, 0.0], [0.0, 10.88, 0.0], [0.0, 0.0, 29.879]], "sites_fractional": [["Si", 0.0173, 0.0362, 0.4507], ["Si", 0.2137, 0.2523, 0.4613], ["Si", 0.0291, 0.5322, 0.4573], ["Si", 0.2403, 0.7263, 0.4462], ["Si", 0.52, 0.0263, 0.4638], ["Si", 0.7321, 0.2268, 0.4524], ["Si", 0.503, 0.5267, 0.4589], ["Si", 0.7237, 0.7274, 0.4588], ["Si", 0.1183, 0.3818, 0.4092], ["Si", 0.3703, 0.1346, 0.4185], ["Si", 0.122, 0.8783, 0.4104], ["Si", 0.3769, 0.6175, 0.4032], ["Si", 0.6178, 0.3784, 0.4144], ["Si", 0.872, 0.1286, 0.4044], ["Si", 0.6191, 0.8774, 0.4145], ["Si", 0.8755, 0.6307, 0.4133], ["Si", 0.9993, 0.2547, 0.3625], ["Si", 0.2545, 0.0039, 0.3672], ["Si", 0.997, 0.7528, 0.3649], ["Si", 0.2476, 0.4943, 0.362], ["Si", 0.4959, 0.2514, 0.3675], ["Si", 0.7461, 0.9941, 0.3646], ["Si", 0.5019, 0.7543, 0.3641], ["Si", 0.7508, 0.4988, 0.3673], ["Si", 0.125, 0.125, 0.3186], ["Si", 0.375, 0.375, 0.3186], ["Si", 0.125, 0.625, 0.3186], ["Si", 0.375, 0.875, 0.3186], ["Si", 0.625, 0.125, 0.3186], ["Si", 0.875, 0.375, 0.3186], ["Si", 0.625, 0.625, 0.3186], ["Si", 0.875, 0.875, 0.3186], ["Si", 0.0, 0.0, 0.2731], ["Si", 0.25, 0.25, 0.2731], ["Si", 0.0, 0.5, 0.2731], ["Si", 0.25, 0.75, 0.2731], ["Si", 0.5, 0.0, 0.2731], ["Si", 0.75, 0.25, 0.2731], ["Si", 0.5, 0.5, 0.2731], ["Si", 0.75, 0.75, 0.2731], ["Si", 0.125, 0.375, 0.2276], ["Si", 0.375, 0.125, 0.2276], ["Si", 0.125, 0.875, 0.2276], ["Si", 0.375, 0.625, 0.2276], ["Si", 0.625, 0.375, 0.2276], ["Si", 0.875, 0.125, 0.2276], ["Si", 0.625, 0.875, 0.2276], ["Si", 0.875, 0.625, 0.2276], ["Si", 0.0, 0.25, 0.1821], ["Si", 0.25, 0.0, 0.1821], ["Si", 0.0, 0.75, 0.1821], ["Si", 0.25, 0.5, 0.1821], ["Si", 0.5, 0.25, 0.1821], ["Si", 0.75, 0.0, 0.1821], ["Si", 0.5, 0.75, 0.1821], ["Si", 0.75, 0.5, 0.1821], ["Si", 0.125, 0.125, 0.1365], ["Si", 0.375, 0.375, 0.1365], ["Si", 0.125, 0.625, 0.1365], ["Si", 0.375, 0.875, 0.1365], ["Si", 0.625, 0.125, 0.1365], ["Si", 0.875, 0.375, 0.1365], ["Si", 0.625, 0.625, 0.1365], ["Si", 0.875, 0.875, 0.1365], ["Si", 0.0023, 0.9986, 0.0882], ["Si", 0.2485, 0.2506, 0.0906], ["Si", 0.9977, 0.5011, 0.0889], ["Si", 0.2442, 0.7564, 0.089], ["Si", 0.4973, 0.0025, 0.0905], ["Si", 0.7505, 0.2507, 0.0905], ["Si", 0.497, 0.5025, 0.0937], ["Si", 0.7557, 0.7459, 0.0924], ["Si", 0.1224, 0.374, 0.0443], ["Si", 0.3722, 0.1268, 0.0434], ["Si", 0.1308, 0.8805, 0.0366], ["Si", 0.3701, 0.6231, 0.0489], ["Si", 0.6216, 0.3809, 0.0488], ["Si", 0.8719, 0.1252, 0.0441], ["Si", 0.6311, 0.8746, 0.0509], ["Si", 0.8734, 0.626, 0.0415], ["Si", 0.0107, 0.2341, 0.9987], ["Si", 0.2331, 0.0412, 0.9896], ["Si", 0.9758, 0.7732, 0.9947], ["Si", 0.271, 0.4812, 0.0017], ["Si", 0.4803, 0.2783, 0.0039], ["Si", 0.7625, 0.9781, 0.0012], ["Si", 0.5102, 0.7418, 0.0103], ["Si", 0.7117, 0.5256, 0.0012], ["Zr", 0.9383, 0.5196, 0.7293], ["O", 0.1097, 0.2831, 0.6669], ["O", 0.3425, 0.7939, 0.4774], ["Zr", 0.9125, 0.0132, 0.7281], ["O", 0.1073, 0.6114, 0.5746], ["O", 0.2897, 0.8298, 0.6494], ["O", 0.8933, 0.7976, 0.8522], ["O", 0.6318, 0.1257, 0.4701], ["O", 0.5619, 0.6467, 0.7069], ["Zr", 0.8832, 0.365, 0.5453], ["O", 0.4341, 0.844, 0.9811], ["O", 0.0822, 0.5166, 0.6776], ["Zr", 0.894, 0.1202, 0.837], ["Zr", 0.2756, 0.7318, 0.8329], ["Zr", 0.2626, 0.5003, 0.5415], ["Zr", 0.1971, 0.6969, 0.6968], ["O", 0.5516, 0.9297, 0.8871], ["O", 0.3157, 0.6825, 0.5568], ["O", 0.883, 0.8317, 0.7389], ["Ti", 0.447, 0.4872, 0.8224], ["Zr", 0.2671, 0.1394, 0.8793], ["O", 0.2238, 0.3089, 0.8926], ["Zr", 0.3719, 0.2176, 0.7577], ["O", 0.8585, 0.35, 0.6969], ["O", 0.4766, 0.6995, 0.9142], ["O", 0.6893, 0.8136, 0.6387], ["O", 0.4814, 0.9838, 0.5146], ["O", 0.1152, 0.0978, 0.8447], ["O", 0.9664, 0.4203, 0.6073], ["O", 0.6048, 0.6335, 0.9859], ["O", 0.5815, 0.4439, 0.7738], ["O", 0.7529, 0.9762, 0.6927], ["O", 0.8921, 0.0318, 0.8929], ["Ti", 0.9231, 0.6705, 0.8919], ["O", 0.5518, 0.1653, 0.7746], ["O", 0.4923, 0.2242, 0.582], ["O", 0.4632, 0.1549, 0.8708], ["O", 0.8267, 0.1534, 0.7635], ["O", 0.7726, 0.9584, 0.5808], ["Zr", 0.9337, 0.0238, 0.5571], ["O", 0.1162, 0.1378, 0.4714], ["O", 0.1177, 0.1371, 0.982], ["O", 0.8743, 0.8819, 0.99], ["O", 0.2924, 0.0357, 0.9384], ["O", 0.3182, 0.5556, 0.8589], ["O", 0.7145, 0.0145, 0.8334], ["O", 0.5222, 0.4718, 0.6342], ["Zr", 0.4893, 0.4838, 0.6974], ["O", 0.3133, 0.5588, 0.6829], ["Zr", 0.6087, 0.3172, 0.6192], ["Ti", 0.4139, 0.812, 0.5321], ["Ti", 0.4271, 0.8539, 0.919], ["O", 0.6153, 0.6244, 0.4696], ["O", 0.262, 0.1042, 0.6248], ["O", 0.9975, 0.7291, 0.9429], ["O", 0.6009, 0.319, 0.6929], ["O", 0.5141, 0.9964, 0.6355], ["Zr", 0.7294, 0.7684, 0.5721], ["O", 0.1048, 0.9722, 0.725], ["O", 0.3914, 0.618, 0.7829], ["O", 0.8095, 0.2712, 0.4954], ["O", 0.341, 0.3303, 0.7006], ["Zr", 0.5293, 0.0213, 0.824], ["O", 0.3515, 0.0549, 0.71], ["O", 0.3764, 0.3792, 0.9885], ["Zr", 0.9253, 0.2622, 0.6451], ["O", 0.9469, 0.2017, 0.5741], ["O", 0.3104, 0.9144, 0.5644], ["Zr", 0.7228, 0.7716, 0.705], ["O", 0.2933, 0.8458, 0.8828], ["Ti", 0.992, 0.5903, 0.618], ["Zr", 0.1716, 0.1115, 0.6844], ["O", 0.9475, 0.2896, 0.8519], ["O", 0.5735, 0.61, 0.8411], ["O", 0.8329, 0.6175, 0.693], ["O", 0.1529, 0.6192, 0.4739], ["O", 0.2222, 0.5366, 0.9545], ["O", 0.9946, 0.5081, 0.9049], ["O", 0.0573, 0.9113, 0.5769], ["Zr", 0.6251, 0.5944, 0.9069], ["O", 0.42, 0.5025, 0.5034], ["O", 0.5482, 0.2358, 0.9582], ["O", 0.8943, 0.6228, 0.7861], ["O", 0.5228, 0.421, 0.8831], ["O", 0.3647, 0.3518, 0.8026], ["O", 0.7321, 0.4711, 0.95], ["Zr", 0.7226, 0.565, 0.8027], ["O", 0.8531, 0.6447, 0.5923], ["O", 0.9788, 0.0918, 0.6683], ["O", 0.2289, 0.3365, 0.5063], ["O", 0.0711, 0.7336, 0.6466], ["Ti", 0.5664, 0.2661, 0.899], ["O", 0.9376, 0.992, 0.4936], ["Zr", 0.9944, 0.7815, 0.794], ["O", 0.3277, 0.0771, 0.8098], ["Ti", 0.6889, 0.999, 0.6377], ["O", 0.756, 0.7316, 0.9143], ["O", 0.0891, 0.6586, 0.7484], ["O", 0.7399, 0.1668, 0.6345], ["Ti", 0.4953, 0.7479, 0.7614], ["O", 0.7895, 0.5366, 0.8677], ["O", 0.9779, 0.4773, 0.504], ["Zr", 0.8647, 0.3692, 0.9022], ["Zr", 0.7049, 0.2898, 0.7474], ["O", 0.1016, 0.6647, 0.8517], ["O", 0.7002, 0.0011, 0.9532], ["O", 0.9419, 0.2935, 0.9563], ["Ti", 0.4068, 0.9098, 0.6889], ["O", 0.182, 0.1779, 0.752], ["O", 0.7779, 0.7731, 0.5063], ["O", 0.9775, 0.9888, 0.7944], ["O", 0.7304, 0.3882, 0.5783], ["Ti", 0.2237, 0.4138, 0.6613], ["Zr", 0.1857, 0.7883, 0.5933], ["Zr", 0.7502, 0.9197, 0.8945], ["O", 0.6686, 0.7292, 0.7727], ["Ti", 0.1602, 0.0304, 0.7885], ["O", 0.4541, 0.8532, 0.8075], ["Zr", 0.1757, 0.4874, 0.894], ["Zr", 0.4015, 0.0693, 0.5878], ["O", 0.2622, 0.4233, 0.6025], ["O", 0.5503, 0.8787, 0.7191], ["O", 0.3386, 0.7947, 0.729], ["O", 0.1745, 0.8568, 0.7987], ["O", 0.5557, 0.7555, 0.5557], ["O", 0.8157, 0.4188, 0.7734], ["O", 0.722, 0.2514, 0.8806]]}, "structure_after_r2scan": {"lattice_angstrom": [[10.88, 0.0, 0.0], [0.0, 10.88, 0.0], [0.0, 0.0, 29.879]], "sites_fractional": [["Si", 0.0213, 0.029, 0.4488], ["Si", 0.2184, 0.2431, 0.4586], ["Si", 0.0353, 0.5263, 0.4561], ["Si", 0.2437, 0.7239, 0.4453], ["Si", 0.5275, 0.0232, 0.4627], ["Si", 0.7353, 0.2277, 0.4535], ["Si", 0.5107, 0.5209, 0.4554], ["Si", 0.7309, 0.7207, 0.4576], ["Si", 0.1234, 0.3774, 0.4084], ["Si", 0.3755, 0.1292, 0.4181], ["Si", 0.1264, 0.8752, 0.409], ["Si", 0.3801, 0.6158, 0.4025], ["Si", 0.624, 0.3752, 0.4129], ["Si", 0.8742, 0.1279, 0.4056], ["Si", 0.6256, 0.8745, 0.4151], ["Si", 0.8797, 0.6248, 0.4125], ["Si", 0.9995, 0.2538, 0.3624], ["Si", 0.2562, 0.0036, 0.3663], ["Si", 0.998, 0.7514, 0.3644], ["Si", 0.2489, 0.4945, 0.3614], ["Si", 0.4976, 0.25, 0.3669], ["Si", 0.7476, 0.9951, 0.3646], ["Si", 0.5039, 0.7549, 0.364], ["Si", 0.7525, 0.4981, 0.366], ["Si", 0.125, 0.125, 0.3186], ["Si", 0.375, 0.375, 0.3186], ["Si", 0.125, 0.625, 0.3186], ["Si", 0.375, 0.875, 0.3186], ["Si", 0.625, 0.125, 0.3186], ["Si", 0.875, 0.375, 0.3186], ["Si", 0.625, 0.625, 0.3186], ["Si", 0.875, 0.875, 0.3186], ["Si", 0.0, 0.0, 0.2731], ["Si", 0.25, 0.25, 0.2731], ["Si", 0.0, 0.5, 0.2731], ["Si", 0.25, 0.75, 0.2731], ["Si", 0.5, 0.0, 0.2731], ["Si", 0.75, 0.25, 0.2731], ["Si", 0.5, 0.5, 0.2731], ["Si", 0.75, 0.75, 0.2731], ["Si", 0.125, 0.375, 0.2276], ["Si", 0.375, 0.125, 0.2276], ["Si", 0.125, 0.875, 0.2276], ["Si", 0.375, 0.625, 0.2276], ["Si", 0.625, 0.375, 0.2276], ["Si", 0.875, 0.125, 0.2276], ["Si", 0.625, 0.875, 0.2276], ["Si", 0.875, 0.625, 0.2276], ["Si", 0.0, 0.25, 0.1821], ["Si", 0.25, 0.0, 0.1821], ["Si", 0.0, 0.75, 0.1821], ["Si", 0.25, 0.5, 0.1821], ["Si", 0.5, 0.25, 0.1821], ["Si", 0.75, 0.0, 0.1821], ["Si", 0.5, 0.75, 0.1821], ["Si", 0.75, 0.5, 0.1821], ["Si", 0.125, 0.125, 0.1365], ["Si", 0.375, 0.375, 0.1365], ["Si", 0.125, 0.625, 0.1365], ["Si", 0.375, 0.875, 0.1365], ["Si", 0.625, 0.125, 0.1365], ["Si", 0.875, 0.375, 0.1365], ["Si", 0.625, 0.625, 0.1365], ["Si", 0.875, 0.875, 0.1365], ["Si", 0.0041, 0.9966, 0.0886], ["Si", 0.2481, 0.251, 0.091], ["Si", 0.9972, 0.5009, 0.0891], ["Si", 0.245, 0.7547, 0.0888], ["Si", 0.4986, 0.0003, 0.0908], ["Si", 0.7515, 0.2503, 0.0905], ["Si", 0.498, 0.5012, 0.0932], ["Si", 0.7534, 0.7471, 0.0928], ["Si", 0.1232, 0.3754, 0.0441], ["Si", 0.3717, 0.1242, 0.0449], ["Si", 0.1294, 0.8775, 0.0359], ["Si", 0.3689, 0.6202, 0.048], ["Si", 0.6239, 0.3801, 0.0477], ["Si", 0.8761, 0.1247, 0.045], ["Si", 0.6304, 0.8732, 0.0495], ["Si", 0.8688, 0.6253, 0.0424], ["Si", 0.0165, 0.2318, 0.9998], ["Si", 0.2351, 0.0381, 0.9914], ["Si", 0.9711, 0.7682, 0.9961], ["Si", 0.2716, 0.4779, 0.0], ["Si", 0.4785, 0.275, 0.0061], ["Si", 0.768, 0.9788, 0.0028], ["Si", 0.5113, 0.7348, 0.0095], ["Si", 0.7116, 0.5256, 0.9991], ["Zr", 0.9725, 0.4884, 0.7291], ["O", 0.1391, 0.2549, 0.6627], ["O", 0.3424, 0.7895, 0.4784], ["Zr", 0.9507, 0.9744, 0.7257], ["O", 0.1344, 0.5877, 0.5718], ["O", 0.3157, 0.8029, 0.6483], ["O", 0.9342, 0.7561, 0.8533], ["O", 0.6354, 0.1257, 0.4708], ["O", 0.595, 0.6155, 0.708], ["Zr", 0.9178, 0.34, 0.5442], ["O", 0.4363, 0.8272, 0.9766], ["O", 0.1146, 0.4882, 0.6763], ["Zr", 0.9343, 0.0792, 0.8354], ["Zr", 0.3321, 0.7153, 0.8371], ["Zr", 0.2827, 0.4779, 0.5405], ["Zr", 0.2305, 0.6689, 0.6958], ["O", 0.5724, 0.9253, 0.8903], ["O", 0.3426, 0.6591, 0.5547], ["O", 0.9252, 0.7941, 0.7374], ["Ti", 0.4704, 0.4638, 0.8178], ["Zr", 0.2845, 0.1153, 0.8772], ["O", 0.2385, 0.2885, 0.8878], ["Zr", 0.4049, 0.1875, 0.7527], ["O", 0.8859, 0.3148, 0.6956], ["O", 0.4614, 0.702, 0.8981], ["O", 0.7189, 0.7749, 0.6376], ["O", 0.4912, 0.9772, 0.5137], ["O", 0.1416, 0.0788, 0.8374], ["O", 0.0183, 0.3916, 0.6037], ["O", 0.6002, 0.6289, 0.9816], ["O", 0.612, 0.4223, 0.7731], ["O", 0.7937, 0.9338, 0.6909], ["O", 0.9274, 0.002, 0.8939], ["Ti", 0.9154, 0.6478, 0.8962], ["O", 0.5862, 0.1389, 0.7753], ["O", 0.5337, 0.1986, 0.5821], ["O", 0.477, 0.1415, 0.8699], ["O", 0.8641, 0.1154, 0.7626], ["O", 0.8003, 0.9221, 0.5807], ["Zr", 0.9573, 0.9937, 0.5557], ["O", 0.1176, 0.1322, 0.4701], ["O", 0.122, 0.1351, 0.9822], ["O", 0.8684, 0.8752, 0.9839], ["O", 0.2989, 0.0281, 0.9409], ["O", 0.3487, 0.5232, 0.8564], ["O", 0.7446, 0.9985, 0.8382], ["O", 0.5679, 0.4417, 0.6355], ["Zr", 0.5201, 0.4546, 0.6971], ["O", 0.346, 0.53, 0.6823], ["Zr", 0.6448, 0.2787, 0.6243], ["Ti", 0.4344, 0.7889, 0.53], ["Ti", 0.4349, 0.8606, 0.9162], ["O", 0.6164, 0.6241, 0.469], ["O", 0.2957, 0.0809, 0.6205], ["O", 0.9938, 0.7068, 0.9467], ["O", 0.6231, 0.2804, 0.6959], ["O", 0.5444, 0.9638, 0.6314], ["Zr", 0.7534, 0.7336, 0.5708], ["O", 0.1426, 0.9407, 0.7212], ["O", 0.4165, 0.6033, 0.7821], ["O", 0.8053, 0.2773, 0.4981], ["O", 0.3699, 0.3002, 0.6956], ["Zr", 0.5565, 0.0059, 0.8251], ["O", 0.3879, 0.0276, 0.705], ["O", 0.3776, 0.3759, 0.9885], ["Zr", 0.9502, 0.2359, 0.641], ["O", 0.9766, 0.1717, 0.57], ["O", 0.3418, 0.8857, 0.5666], ["Zr", 0.7623, 0.7389, 0.7043], ["O", 0.3197, 0.8834, 0.8736], ["Ti", 0.022, 0.5598, 0.6164], ["Zr", 0.2029, 0.0844, 0.679], ["O", 0.9514, 0.2543, 0.8524], ["O", 0.5939, 0.5958, 0.836], ["O", 0.8678, 0.583, 0.6915], ["O", 0.1543, 0.6185, 0.4714], ["O", 0.2277, 0.5246, 0.9505], ["O", 0.0085, 0.4948, 0.895], ["O", 0.0852, 0.8821, 0.5727], ["Zr", 0.623, 0.585, 0.9022], ["O", 0.4335, 0.4832, 0.5], ["O", 0.5421, 0.2255, 0.9604], ["O", 0.9295, 0.5882, 0.787], ["O", 0.5422, 0.4102, 0.882], ["O", 0.3926, 0.3312, 0.7939], ["O", 0.7417, 0.4752, 0.9483], ["Zr", 0.7503, 0.5408, 0.8007], ["O", 0.8804, 0.606, 0.5897], ["O", 0.01, 0.0639, 0.6654], ["O", 0.236, 0.3225, 0.5049], ["O", 0.1018, 0.703, 0.6453], ["Ti", 0.571, 0.2542, 0.902], ["O", 0.9471, 0.9756, 0.492], ["Zr", 0.0425, 0.7413, 0.7959], ["O", 0.36, 0.0548, 0.8049], ["Ti", 0.7182, 0.9586, 0.637], ["O", 0.7532, 0.725, 0.9099], ["O", 0.121, 0.6251, 0.7466], ["O", 0.769, 0.1233, 0.637], ["Ti", 0.5291, 0.7265, 0.7582], ["O", 0.7933, 0.5169, 0.8681], ["O", 0.991, 0.4663, 0.5031], ["Zr", 0.8754, 0.3509, 0.9003], ["Zr", 0.7437, 0.2545, 0.7468], ["O", 0.1609, 0.6463, 0.8463], ["O", 0.7103, 0.0177, 0.9549], ["O", 0.9502, 0.2917, 0.9565], ["Ti", 0.4401, 0.882, 0.6843], ["O", 0.2171, 0.1464, 0.7465], ["O", 0.7958, 0.7527, 0.5053], ["O", 0.017, 0.9449, 0.7924], ["O", 0.7973, 0.3351, 0.5956], ["Ti", 0.2529, 0.3855, 0.6585], ["Zr", 0.2123, 0.7622, 0.5917], ["Zr", 0.7684, 0.9188, 0.9024], ["O", 0.7066, 0.7054, 0.7706], ["Ti", 0.1976, 0.9954, 0.7835], ["O", 0.4983, 0.8353, 0.8051], ["Zr", 0.1944, 0.4707, 0.8891], ["Zr", 0.4368, 0.0464, 0.5829], ["O", 0.2999, 0.4004, 0.6008], ["O", 0.5853, 0.8494, 0.7145], ["O", 0.3765, 0.7672, 0.7255], ["O", 0.2233, 0.8269, 0.7946], ["O", 0.5793, 0.7418, 0.555], ["O", 0.8444, 0.3892, 0.7728], ["O", 0.7273, 0.2373, 0.8899]]}, "definitions": "The barrier for holes is the channel's valence edge less the insulator's, and that for electrons is the insulator's conduction edge less the channel's. By our own rule, the glass's valence edge passes over one filled level for every 20 anions, which in oxides usually puts it 0.2 to 0.7 eV under the highest, and with nitrogen can put it further. Its conduction edge passes over up to as many empty levels that are spread over fewer than ten atoms.", "run_times": ["r²SCAN and HSE06 on the channel's crystal in our DFT code (8 atoms): 26 s on 16 vCPUs (Intel Xeon).", "melt, quench and vibrations of the glass with PET-MAD, 6 runs (99 atoms): 1,515 to 1,631 s each on 4 vCPUs (AMD EPYC).", "r²SCAN relaxation of the glass in our DFT code, 6 runs (99 atoms): 95 to 451 s each on 16 vCPUs (AMD EPYC, Intel Xeon).", "levels of the glass in our DFT code, once with HSE06 and twice with dielectric-dependent PBE0, 6 runs (99 atoms): 178 to 382 s each on 16 vCPUs (AMD EPYC, Intel Xeon).", "melt and quench of the insulator on the channel with PET-MAD, 10 runs (215 atoms): 474 to 1,211 s each on 16 vCPUs (AMD EPYC, Intel Xeon).", "r²SCAN relaxation of the stack in our DFT code, 10 runs (215 atoms): 147 to 498 s each on 16 vCPUs (AMD EPYC, Intel Xeon)."]}